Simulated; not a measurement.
{"layers_of": "I", "formula": "I", "series": "Only the coverage changes.", "face": "Al₃Ti(110)", "about": "Part of a network of reactions for the thermal atomic layer deposition of Al3Ti on itself. The slab was cut from the crystal at rev-vdW-DF2's lattice (a = 3.833, c = 8.610 Å), and is 8.1 Å thick, with its lowest 57% of atoms held and Al outermost. In rev-vdW-DF2 it had the lowest surface energy of 23 endings of 9 low-index faces that aren't polar, each in its smallest cell, at chemical potentials midway between those of the film's equilibria with its two neighbouring solids. In rev-vdW-DF2's tests of this slab with Cl, CO and an adatom, a finer k-mesh than the energies' moved an energy of adsorption by up to 0.03 eV (1.9%), a wider cell (where the site was the same) by 0.007 eV (0.5%), and more held layers by 0.07 eV (4.5%), where the percentages are of those energies' mean size.", "method": "Plane-wave PAW DFT in our DFT code. rev-vdW-DF2 made the structures and vibrations, from starts that learned potentials proposed, and r²SCAN+rVV10, optB88-vdW and RPBE are single points on those structures. optB88-vdW is close kin to rev-vdW-DF2, so their agreement shows little. RPBE has no dispersion, so it binds large fragments too weakly, to the slab and to each other. A star marks what is adsorbed. Energies are electronic, with no zero-point energy unless they say so. PET-MAD ran with D3 dispersion. The slab is Al66Ti18, with its lowest 48 atoms held, in a cell of 1.40 nm² by 25 Å, with a dipole correction. Its k-mesh is 2×2 shifted for structures and 3×3 shifted for energies, which are extrapolated from a Gaussian smearing of 0.2 eV. Each energy had a search for lower electronic states. rev-vdW-DF2's also tested for a magnet, and the other methods have spin only where it found one. Each layer is the lowest that was found with every copy whole and touching the slab, and with no atom of the slab over about 1.8 Å from its site. It has to repeat with the cell, so an order that doesn't fit is missed. Copies may not come within bonding distance, of about 1.25 single bonds, except by metal, Si or B atoms, or as bare P. Nothing here tests a layer against breaking up, or against a compound of the film.", "known_errors": ["Against 9 binding energies of H, O and small molecules on Ru, Rh and Ir, derived from measurements, the mean absolute error was 0.33 eV (29% of the mean size) in rev-vdW-DF2, 0.49 (43%) in r²SCAN+rVV10, 0.33 (29%) in optB88-vdW and 0.29 (25%) in RPBE. In rev-vdW-DF2, all of them were too strong. RPBE's error is mostly that of NH₃ and two alkanes, which it binds too weakly or not at all. In rev-vdW-DF2, 7 differences between them of over 0.2 eV (0.61 on average) were 25% off, and 100% had the right sign. So rev-vdW-DF2 missed our pass mark (0.2 eV and 25%, with differences under 50% off and 85% right in sign). Trends between faces are barely tested. No measured case had a halogen, a precursor or a large ligand, or was on Mo or a compound.", "Against the 7 densest layers seen in vacuum on Ru and Rh, the mean absolute error was 0.10 of a layer (17% of the mean size) in rev-vdW-DF2, 0.14 (23%) in r²SCAN+rVV10, 0.10 (17%) in optB88-vdW and 0.08 (14%) in RPBE. Ours end where one more molecule binds by under 30 kT, partly at assumed temperatures, and Cl's and Br's were 56% and 31% too dense in rev-vdW-DF2, though slow sticking may limit the measured ones. Against 2 measured falls of binding with coverage on Ru, the mean absolute error was 0.18 eV (41% of the mean size) in rev-vdW-DF2, 0.15 (34%) in r²SCAN+rVV10, 0.18 (40%) in optB88-vdW and 0.07 (16%) in RPBE. So rev-vdW-DF2 met our pass mark (20% in the layers, and 0.2 eV and 50% in the falls). No measured case was of a large ligand, or on Mo or a compound.", "For 42 random fragments and faces, a search twice as long from another seed differed by 0.010 eV a copy on average over 216 counts (4% of their mean change with coverage), and 0.24 at worst, where no atom of the slab had moved by over 0.8 Å. Where one had, it was 0.037 eV a copy on average over 69 counts (11% of their mean change with coverage), and 0.23 at worst.", "In 54 random cases with no spin in the narrower cells, VASP's r²SCAN+rVV10 gave the changes in a copy's mean energy with coverage within 0.011 eV of this program's on average (2.4% of their mean size), and 0.05 eV at worst."], "search": "At each count the learned potential PET-MAD began 64 to 80 relaxations, of ordered and random arrangements and of changes to the lowest. Another learned potential also ranked the lowest, with short anneals. DFT relaxed up to 4 of each count, and a lower one may exist.", "reaction": "½ I2(g) → I*", "how_to_read": "A further copy's energy is the mean for those added since the row before. Structures have z from the clean slab's highest atom. Only the last listed copy vibrates, with everything else still, and it needn't be a typical one.", "clean_face_in_rev-vdW-DF2": {"sides_Å": [[10.84, 0.0], [-2.71, 12.91]], "repeats_of_its_smallest_cell": 6, "work_function_eV": 4.3, "highest_atoms_Å": "Ti 2.71 0.00 -1.28; Ti 8.13 0.00 -1.28; Ti 5.42 4.30 -1.28; Ti 0.00 4.30 -1.28; Ti 2.71 8.61 -1.28; Ti 8.13 8.61 -1.28; Al 5.42 0.00 -1.10; Al 0.00 0.00 -1.10; Al 8.13 4.30 -1.10; Al 2.71 4.30 -1.10; Al 5.42 8.61 -1.10; Al 0.00 8.61 -1.10; Al 4.06 2.15 0.00; Al 9.49 2.15 0.00; Al 6.78 6.46 0.00; Al 1.36 6.46 0.00; Al 4.07 10.76 0.00; Al -1.36 10.76 0.00; Al 6.78 2.15 0.00; Al 1.35 2.15 0.00; Al -1.36 6.46 0.00; Al 4.07 6.46 0.00; Al 6.78 10.76 0.00; Al 1.36 10.76 0.00"}, "layers": [{"copies": 1, "per_nm²": 0.7, "each_further_copy_eV": {"rev-vdW-DF2": -1.59, "r²SCAN+rVV10": -1.7, "optB88-vdW": -1.62, "RPBE": -1.31, "range": "0.39 eV, 25% of their mean size (0.11 eV without RPBE)", "signs": "agree"}, "in_rev-vdW-DF2": {"copies_by_their_bonds": {"I to 2 Al": 1}, "bonds_to_the_slab_Å": {"I–Al": "2.78 to 2.79"}, "mean_bader_charge_e": -0.71, "work_function_eV": 4.44, "largest_move_of_a_slab_atom_Å": 0.07, "the_last_copy's_wavenumbers_cm-1": "23 46 104", "structure_Å": "I 0.00 6.36 2.44"}}, {"copies": 3, "per_nm²": 2.1, "each_further_copy_eV": {"rev-vdW-DF2": -1.61, "r²SCAN+rVV10": -1.73, "optB88-vdW": -1.64, "RPBE": -1.27, "range": "0.46 eV, 29% of their mean size (0.12 eV without RPBE)", "signs": "agree"}, "mean_of_all_copies_eV": {"rev-vdW-DF2": -1.61, "r²SCAN+rVV10": -1.72, "optB88-vdW": -1.64, "RPBE": -1.28}, "in_rev-vdW-DF2": {"copies_by_their_bonds": {"I to 2 Al": 3}, "bonds_to_the_slab_Å": {"I–Al": "2.77 to 2.78"}, "to_the_nearest_other_copy_Å": "4.41 to 4.58", "mean_bader_charge_e": -0.69, "work_function_eV": 4.56, "largest_move_of_a_slab_atom_Å": 0.09, "the_last_copy's_wavenumbers_cm-1": "25 50 105", "structure_Å": "I 0.00 10.79 2.42; I 2.70 2.28 2.45; I 0.00 6.21 2.39"}}, {"copies": 4, "per_nm²": 2.9, "each_further_copy_eV": {"rev-vdW-DF2": -1.64, "r²SCAN+rVV10": -1.76, "optB88-vdW": -1.67, "RPBE": -1.31, "range": "0.45 eV, 28% of their mean size (0.12 eV without RPBE)", "signs": "agree"}, "mean_of_all_copies_eV": {"rev-vdW-DF2": -1.61, "r²SCAN+rVV10": -1.73, "optB88-vdW": -1.65, "RPBE": -1.29}, "in_rev-vdW-DF2": {"copies_by_their_bonds": {"I to 2 Al": 4}, "bonds_to_the_slab_Å": {"I–Al": "2.77 to 2.78"}, "to_the_nearest_other_copy_Å": "4.40 to 5.43", "mean_bader_charge_e": -0.69, "work_function_eV": 4.62, "largest_move_of_a_slab_atom_Å": 0.09, "the_last_copy's_wavenumbers_cm-1": "34 47 106", "structure_Å": "I 8.13 10.54 2.42; I 2.72 6.40 2.44; I 5.42 2.44 2.37; I 2.71 10.79 2.43"}}, {"copies": 5, "per_nm²": 3.6, "each_further_copy_eV": {"rev-vdW-DF2": -1.62, "r²SCAN+rVV10": -1.74, "optB88-vdW": -1.67, "RPBE": -1.23, "range": "0.51 eV, 33% of their mean size (0.12 eV without RPBE)", "signs": "agree"}, "mean_of_all_copies_eV": {"rev-vdW-DF2": -1.62, "r²SCAN+rVV10": -1.73, "optB88-vdW": -1.65, "RPBE": -1.28}, "in_rev-vdW-DF2": {"copies_by_their_bonds": {"I to 2 Al": 5}, "bonds_to_the_slab_Å": {"I–Al": "2.76 to 2.78"}, "to_the_nearest_other_copy_Å": "4.40 to 4.76", "mean_bader_charge_e": -0.68, "work_function_eV": 4.67, "largest_move_of_a_slab_atom_Å": 0.1, "the_last_copy's_wavenumbers_cm-1": "35 46 105", "structure_Å": "I 8.13 6.85 2.37; I 5.42 10.76 2.46; I 2.71 2.05 2.39; I 2.72 6.77 2.37; I 0.01 10.57 2.46"}}, {"copies": 6, "per_nm²": 4.3, "each_further_copy_eV": {"rev-vdW-DF2": -1.66, "r²SCAN+rVV10": -1.79, "optB88-vdW": -1.7, "RPBE": -1.28, "range": "0.51 eV, 32% of their mean size (0.13 eV without RPBE)", "signs": "agree"}, "mean_of_all_copies_eV": {"rev-vdW-DF2": -1.62, "r²SCAN+rVV10": -1.74, "optB88-vdW": -1.66, "RPBE": -1.28}, "in_rev-vdW-DF2": {"copies_by_their_bonds": {"I to 2 Al": 6}, "bonds_to_the_slab_Å": {"I–Al": "2.77 to 2.78"}, "to_the_nearest_other_copy_Å": "4.40 to 4.67", "mean_bader_charge_e": -0.68, "work_function_eV": 4.69, "largest_move_of_a_slab_atom_Å": 0.1, "the_last_copy's_wavenumbers_cm-1": "23 50 106", "structure_Å": "I 0.00 10.61 2.46; I 5.42 10.61 2.46; I 2.71 6.76 2.38; I 2.71 2.09 2.41; I 8.13 2.09 2.41; I 8.13 6.76 2.37"}}, {"copies": 7, "per_nm²": 5.0, "each_further_copy_eV": {"rev-vdW-DF2": -1.19, "r²SCAN+rVV10": -1.27, "optB88-vdW": -1.19, "RPBE": -0.47, "range": "0.80 eV, 78% of their mean size (0.08 eV without RPBE)", "signs": "agree"}, "mean_of_all_copies_eV": {"rev-vdW-DF2": -1.56, "r²SCAN+rVV10": -1.68, "optB88-vdW": -1.59, "RPBE": -1.16}, "in_rev-vdW-DF2": {"copies_by_their_bonds": {"I to 2 Al": 4, "I to 2 Al and 1 Ti": 2, "I to 1 Al": 1}, "bonds_to_the_slab_Å": {"I–Al": "2.61 to 2.83", "I–Ti": "3.31"}, "to_the_nearest_other_copy_Å": "3.97 to 4.15", "mean_bader_charge_e": -0.67, "work_function_eV": 4.78, "largest_move_of_a_slab_atom_Å": 0.18, "the_last_copy_is_bonded": "I to 2 Al and 1 Ti", "the_last_copy's_wavenumbers_cm-1": "48 69 106", "structure_Å": "I 1.35 10.76 2.79; I -0.03 1.98 2.45; I -0.02 6.30 2.40; I 8.33 9.53 1.93; I 5.45 6.63 2.45; I 5.44 2.31 2.39; I 7.93 -0.92 1.93"}}, {"copies": 8, "per_nm²": 5.7, "each_further_copy_eV": {"rev-vdW-DF2": -1.15, "r²SCAN+rVV10": -1.21, "optB88-vdW": -1.15, "RPBE": -0.43, "range": "0.78 eV, 79% of their mean size (0.06 eV without RPBE)", "signs": "agree"}, "mean_of_all_copies_eV": {"rev-vdW-DF2": -1.51, "r²SCAN+rVV10": -1.62, "optB88-vdW": -1.54, "RPBE": -1.07}, "in_rev-vdW-DF2": {"copies_by_their_bonds": {"I to 2 Al": 4, "I to 1 Al": 2, "I to 2 Al and 1 Ti": 2}, "bonds_to_the_slab_Å": {"I–Al": "2.62 to 3.02", "I–Ti": "3.25 to 3.28"}, "to_the_nearest_other_copy_Å": "3.85 to 4.11", "mean_bader_charge_e": -0.65, "work_function_eV": 4.88, "largest_move_of_a_slab_atom_Å": 0.19, "the_last_copy_is_bonded": "I to 1 Al", "the_last_copy's_wavenumbers_cm-1": "41 51 113", "structure_Å": "I 1.20 2.57 2.75; I 8.01 9.90 2.09; I 0.42 12.21 1.93; I 8.16 5.94 2.45; I 5.20 3.31 1.98; I 2.69 6.53 2.39; I 8.39 0.90 1.91; I 4.05 10.42 2.77"}}, {"copies": 9, "per_nm²": 6.4, "each_further_copy_eV": {"rev-vdW-DF2": -0.97, "r²SCAN+rVV10": -0.99, "optB88-vdW": -1.0, "RPBE": -0.27, "range": "0.73 eV, 90% of their mean size (0.03 eV without RPBE)", "signs": "agree"}, "mean_of_all_copies_eV": {"r²SCAN+rVV10": -1.55, "optB88-vdW": -1.48, "RPBE": -0.98}, "in_rev-vdW-DF2": {"copies_by_their_bonds": {"I to 1 Al": 3, "I to 1 Al and 1 Ti": 2, "I to 2 Al and 1 Ti": 2, "I to 2 Al": 2}, "bonds_to_the_slab_Å": {"I–Al": "2.61 to 2.83", "I–Ti": "3.27 to 3.38"}, "to_the_nearest_other_copy_Å": "3.72 to 4.02", "mean_bader_charge_e": -0.63, "work_function_eV": 5.03, "largest_move_of_a_slab_atom_Å": 0.2, "the_last_copy_is_bonded": "I to 2 Al", "the_last_copy's_wavenumbers_cm-1": "43 71 116", "structure_Å": "I 4.47 3.67 1.97; I 1.11 1.39 2.65; I -0.17 5.16 1.92; I 5.50 10.84 2.32; I 6.78 6.46 2.82; I 1.61 11.53 2.65; I -1.75 9.25 1.97; I 2.89 7.76 1.92; I 8.05 2.09 2.33"}}, {"copies": 12, "per_nm²": 8.6, "mean_of_all_copies_eV": {"rev-vdW-DF2": -1.21, "r²SCAN+rVV10": -1.28, "optB88-vdW": -1.22, "RPBE": -0.66}, "in_rev-vdW-DF2": {"copies_by_their_bonds": {"I to 2 Al and 1 Ti": 5, "I to 1 Al": 5, "I to 2 Al": 2}, "bonds_to_the_slab_Å": {"I–Al": "2.55 to 3.07", "I–Ti": "2.92 to 3.22"}, "to_the_nearest_other_copy_Å": "3.45 to 3.70", "mean_bader_charge_e": -0.63, "work_function_eV": 5.08, "largest_move_of_a_slab_atom_Å": 1.73, "the_last_copy_is_bonded": "I to 2 Al", "the_last_copy's_wavenumbers_cm-1": "82 88 104", "structure_Å": "I -0.01 5.39 1.76; I 3.42 12.79 3.25; I 1.98 2.54 2.69; I 5.35 9.68 2.03; I 0.12 12.24 1.65; I 1.82 8.88 1.81; I 5.64 3.20 1.36; I 7.70 12.24 3.25; I 7.25 6.15 2.74; I 3.63 6.04 2.74; I -1.97 8.98 1.60; I 8.90 2.59 2.67"}}], "denser_layers": "With 13 copies PET-MAD's relaxations left no such layer: two copies came within bonding distance (22 starts); one of the slab's atoms left its site (6 starts); a copy rose out of contact with the slab (4 starts). DFT didn't try that count. So the last row is where the search ended, and a real layer may saturate before or after it.", "whether_the_methods_agree_on_further_copies": {"margin_eV": 0.05, "on_each_member's_sign": {"agree": 8, "disagree": 0}, "on_each_pair's_order": {"agree": 17, "disagree": 0, "too_close_to_tell": 11}}, "doubts": ["Some of these results are doubtful; see the notes after them."], "notes_on_the_results": {"doubts": ["The layer of 10 has no energy. In DFT one of the slab's atoms left its site.", "With 12 in the cell, atoms of the slab move by up to 1.7 Å, which the listed structures don't show. So those energies include a lifting of atoms or a rebuilding of the face, which wasn't searched for itself. They can lie several eV a cell above the lowest, so no further copy's energy is listed between such a row and the next."]}, "run_times": ["a search for a fragment's layers with the learned potential PET-MAD (102 atoms): 2,331 s on 16 vCPUs (AMD EPYC).", "anneals by molecular dynamics, and relaxations with a learned potential, and not DFT, 10 runs (85 to 96 atoms): 75 to 126 s each on one shared H100.", "relaxations with a learned potential, and not DFT, 10 runs (85 to 96 atoms): 1 to 3 s each on one shared H100.", "rev-vdW-DF2 relaxation of a slab in our DFT code, 43 runs (84 to 96 atoms): 22 to 188 s each on 16 vCPUs (AMD EPYC).", "rev-vdW-DF2 single point on a slab in our DFT code, with a search for lower electronic states, 11 runs (84 to 96 atoms): 16 to 365 s each on 16 vCPUs (AMD EPYC, Intel Xeon).", "r²SCAN+rVV10 single point on a slab in our DFT code, with a search for lower electronic states, 10 runs (84 to 96 atoms): 87 to 262 s each on 16 vCPUs (AMD EPYC).", "optB88-vdW single point on a slab in our DFT code, with a search for lower electronic states, 10 runs (84 to 96 atoms): 23 to 71 s each on 16 vCPUs (AMD EPYC).", "RPBE single point on a slab in our DFT code, with a search for lower electronic states, 10 runs (84 to 96 atoms): 21 to 55 s each on 16 vCPUs (AMD EPYC, Intel Xeon).", "rev-vdW-DF2 force constants of an adsorbate by finite differences in our DFT code, 9 runs (85 to 96 atoms): 77 to 143 s each on 16 vCPUs (AMD EPYC, Intel Xeon)."]}